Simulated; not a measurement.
{"formula": "Hf2TiN2", "space_group": "C2/m", "property": "relaxed structure and formation energy", "method": {"name": "r²SCAN", "program": "dft", "known_error": "On compounds other than oxides and halides in our tests, it missed measured formation enthalpies by 0.06 eV per atom and volumes by 1.6% on average. Its competing phases and elements may have used any of our builds. Put on one zero, their energies agreed within 0.13 meV per atom in nine of ten, but about one magnetic run in fifty ended in another state."}, "notes": ["A learned potential took the relaxation's first steps, and DFT finished it. No distortion of lower symmetry was looked for, except any that an order of spins or orbitals brings, so the crystal may be unstable against one.", "The values with spin–orbit coupling rest on a further run, with no atom moved. All the others leave it out.", "The hull is built from a list of measured and predicted phases of these elements, in the same method. Most of those were relaxed by a learned potential and then loosely by DFT, which in a few left the potential's cell as it was.", "In our tests the cohesive energies of 22 transition metals missed by 0.4 eV per atom on average, and a compound carries its elements' errors in proportion.", "The states at the Fermi level are averaged over about 0.1 eV.", "A label such as Hf1 counts that element's sites, in the structure's order.", "The formation energy is relative to hcp Hf, ω-Ti (lower in r²SCAN than its usual form) and N₂ molecules.", "Our list of phases has no other structure of this formula, so none was compared."], "values": {"formation_energy_eV_per_atom": -1.614, "energy_above_hull_meV_per_atom": 28, "cohesive_energy_eV_per_atom": 7.01, "band_gap_eV": 0.0, "states_at_fermi_level_per_eV_per_atom": 0.37, "unenhanced_sommerfeld_coefficient_mJ_per_K2_per_mol_of_atoms": 0.88, "density_g_per_cm3": 11.04, "volume_Å3_per_atom": 13.02, "magnetic_order": "none", "formation_energy_with_spin_orbit_eV_per_atom": -1.611, "band_gap_with_spin_orbit_eV": 0.0, "states_at_fermi_level_with_spin_orbit_per_eV_per_atom": 0.37, "dimensions_of_bonding": 3, "is_polar": false, "nearest_neighbours_Å": {"Ti–N": 2.04, "Hf–N": 2.19}, "neighbours": {"Hf1": "4 N (1 at 2.21, 1 at 2.22 and 2 at 2.31 Å), 5 Ti (2 at 3.02, 1 at 3.12 and 2 at 3.14 Å) and 7 Hf at 3.05 to 3.26 Å", "Hf2": "5 N (1 at 2.19, 1 at 2.22 and 3 at 2.31 Å), 4 Ti (1 at 2.98, 2 at 3.03 and 1 at 3.19 Å) and 8 Hf at 3.17 to 3.30 Å", "Ti": "3 N (1 at 2.04, 1 at 2.05 and 1 at 2.08 Å), 1 Ti at 2.71 Å and 9 Hf at 2.98 to 3.19 Å", "N1": "1 Ti at 2.04 Å and 5 Hf (1 at 2.21, 1 at 2.22 and 3 at 2.31 Å)", "N2": "2 Ti at 2.05 and 2.08 Å and 4 Hf (1 at 2.19, 1 at 2.22 and 2 at 2.31 Å)"}, "lowest_mixture_of_other_formulas": [{"formula": "Hf3N2", "space_group": "R-3m", "share_of_atoms": 0.5, "formation_energy_eV_per_atom": -1.608, "structure_is_from": "the Materials Project"}, {"formula": "HfTi2N2", "space_group": "Immm", "share_of_atoms": 0.5, "formation_energy_eV_per_atom": -1.675, "structure_is_from": "Alexandria"}], "energy_above_that_mixture_meV_per_atom": 28}, "structure": {"cell": {"a": 10.046, "b": 4.618, "c": 6.15, "beta": 114.09}, "sites": [["Hf", "4i", 0.0182, 0, 0.2659], ["Hf", "4i", 0.3258, 0, 0.8957], ["Ti", "4i", 0.3525, 0, 0.3972], ["N", "4i", 0.1696, 0, 0.0856], ["N", "4i", 0.4943, 0, 0.7496]], "relaxed_in": "r²SCAN", "before_relaxation": {"source": "a calculated one from the Alexandria database", "space_group": "C2/m", "cell": {"a": 10.078, "b": 4.602, "c": 6.2, "beta": 113.57}, "sites": [["Hf", "4i", 0.0164, 0, 0.2616], ["Hf", "4i", 0.3281, 0, 0.9019], ["Ti", "4i", 0.3525, 0, 0.3998], ["N", "4i", 0.1695, 0, 0.0856], ["N", "4i", 0.4941, 0, 0.749]]}}, "notes_on_the_results": {"notes": ["Through its 4 N, Hf1 shares edges with 5 Hf, and corners with 4 Hf (Hf–N–Hf 89 to 180°) and 6 Ti. Through its 5 N, Hf2 shares edges with 7 Hf and 1 Ti, and corners with 4 Hf (Hf–N–Hf 89 to 180°) and 5 Ti. Through its 3 N, Ti shares edges with 1 Hf and 1 Ti, and corners with 11 Hf.", "The relaxed crystal is itself among the listed phases, one from Alexandria.", "No lower state came from starting with parallel or opposed spins."]}, "run_times": {"relaxation_and_ground_state": ["The learned potential PET-MAD, first guess at the structure, which DFT may not use (10 atoms): 15 s on 4 vCPUs (AMD EPYC).", "r²SCAN single point, 4 runs (10 atoms): from 10 s to 13 s (both of those: 288 k-points, light settings) on 4 vCPUs (AMD EPYC), summing to 47 s.", "r²SCAN single point, 9 runs: from 10 s (10 atoms, 288 k-points, spin-polarised, light settings) to 22 s (20 atoms, 144 k-points, spin-polarised, light settings) on 16 vCPUs (AMD EPYC), summing to 2.1 min.", "r²SCAN relaxation (10 atoms, 288 k-points, 6 steps): 14 s on 16 vCPUs (AMD EPYC).", "r²SCAN single point with band energies (10 atoms, 392 k-points, bands at 463 k-points): 14 s on 16 vCPUs (AMD EPYC).", "r²SCAN single point with density of states (10 atoms, 147 k-points, 1,176-point k-mesh for the density of states): 8 s on 16 vCPUs (AMD EPYC).", "r²SCAN+SOC single point with density of states (10 atoms, 147 k-points, 1,176-point k-mesh for the density of states): 30 s on 16 vCPUs (AMD EPYC).", "Together these used 55 vCPU-minutes."]}}